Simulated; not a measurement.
{"formula": "Y2CuSe4", "space_group": "P2_1/m", "property": "electric field gradients and quadrupole couplings", "method": {"name": "r²SCAN", "program": "dft", "known_error": "In our tests on 74 crystals, 83 quadrupole couplings of various elements lay typically 10% from the measured ones, and within 25% four times in five, though small ones can be far off."}, "notes": ["The gradients are for atoms at rest. Vzz is the tensor's principal value of largest size. A coupling is the size of eQVzz/h, for the isotope's tabulated quadrupole moment Q (Stone, IAEA, INDC(NDS)-0833, 2021). A site's number counts its element's sites in the structure's order."], "caution": "Some of these results are doubtful; see the notes after them.", "values": {"sites": {"Y1": {"Vzz_1e21_V_per_m2": 4.02, "asymmetry": 0.53}, "Y2": {"Vzz_1e21_V_per_m2": 2.69, "asymmetry": 0.78}, "Cu": {"Vzz_1e21_V_per_m2": 3.41, "asymmetry": 0.63, "Vzz_axis": "along b", "isotope": "63Cu", "quadrupole_coupling_size_MHz": 18.1, "highest_NQR_line_MHz": 9.65}, "Se1": {"Vzz_1e21_V_per_m2": 6.8, "asymmetry": 0.53}, "Se2": {"Vzz_1e21_V_per_m2": 6.88, "asymmetry": 0.38}, "Se3": {"Vzz_1e21_V_per_m2": 19.7, "asymmetry": 0.3}}}, "structure": {"cell": {"a": 6.965, "b": 5.867, "c": 8.042, "beta": 106.73}, "sites": [["Y", "2e", 0.2309, 0.25, 0.4313], ["Y", "2e", 0.239, 0.25, 0.9353], ["Cu", "2e", 0.7599, 0.25, 0.3159], ["Se", "2e", 0.9308, 0.25, 0.1022], ["Se", "2e", 0.933, 0.25, 0.6141], ["Se", "4f", 0.4856, 0.5093, 0.2461]], "relaxed_in": "r²SCAN", "starting_structure": "a calculated one from the Alexandria database"}, "ground_state": {"method": "r²SCAN", "program": "dft", "energy_above_hull_meV_per_atom": 86, "magnetic_order": "none"}, "notes_on_the_results": {"notes": ["By Löwdin's projections, Cu's d orbitals hold 9.75 electrons, and dxy + dx²−y² − (dxz + dyz)/2 − dz² is −0.01, with z along the axis of Vzz. These counts move charge from anions to cations, so they compare only between sites with like neighbours, and to about 0.03 electron. A positive imbalance makes Vzz more positive, but uneven p orbitals, which aren't counted, often outweigh it.", "At Y1, Y2, Se1, Se2 and Se3, a coarser mesh of k-points may change the gradient by up to a quarter, or by 0.04 × 10²¹ V/m² where it is small."]}, "run_times": {"this_property": ["r²SCAN single point with electric field gradients, 2 runs (14 atoms): 18 s (294 k-points) and 36 s (588 k-points) on 16 vCPUs (AMD EPYC).", "r²SCAN single point (14 atoms, 294 k-points): 26 s on 16 vCPUs (AMD EPYC).", "Together these used 21 vCPU-minutes."]}}